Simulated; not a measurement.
{"formula": "Cs2CdP2O7", "space_group": "Pnma", "property": "spin–orbit splittings at the band edges", "method": {"name": "r²SCAN with spin–orbit coupling", "program": "dft", "known_error": "In our tests on 11 semiconductors with no atom heavier than tellurium, r²SCAN's split-off energies were typically 5% under the measured ones (in Carrier and Wei, arXiv:cond-mat/0403409), while its gaps are usually too narrow, and its spin splittings have had only one test against measurement (Sakano et al., arXiv:1205.3005)."}, "notes": ["The bands, and so the gap, were made self-consistent with spin–orbit coupling, with no atom moved.", "The crystal has an inversion, which with time reversal keeps every level twofold, so no band's spins are split.", "The remaining notes are on the crystal's structure and ground state.", "The gap in r²SCAN is typically 20 to 30% too narrow, by our tests."], "structure": {"cell": {"a": 16.369, "b": 5.532, "c": 10.029}, "sites": [["Cs", "4c", 0.0777, 0.25, 0.1468], ["Cs", "4c", 0.3926, 0.25, 0.0331], ["Cd", "4c", 0.3094, 0.25, 0.3911], ["P", "4c", 0.0893, 0.25, 0.7659], ["P", "4c", 0.2679, 0.25, 0.7331], ["O", "4c", 0.024, 0.25, 0.6604], ["O", "4c", 0.1748, 0.25, 0.6775], ["O", "4c", 0.3204, 0.25, 0.6082], ["O", "8d", 0.0916, 0.021, 0.8502], ["O", "8d", 0.2196, 0.5219, 0.3157]], "relaxed_in": "r²SCAN", "starting_structure": "a calculated one from the Materials Project"}, "values": {"r²SCAN_gap_without_the_coupling_eV": 4.18, "r²SCAN_gap_with_the_coupling_eV": 4.18, "valence_top_at": "Γ", "conduction_bottom_at": "Γ", "valence_spin_splitting_meV": 0, "valence_spin_splitting_coefficient_α_eV_Å": 0, "conduction_spin_splitting_meV": 0, "conduction_spin_splitting_coefficient_α_eV_Å": 0}, "ground_state": {"method": "r²SCAN", "program": "dft", "energy_above_hull_meV_per_atom": 0, "magnetic_order": "none"}, "notes_on_the_results": {"notes": ["Without the coupling, neither edge is a threefold level that lies clear of the other bands, so no split-off energy is given."]}, "run_times": {"this_property": ["r²SCAN+SOC single point with band energies (48 atoms, 12 k-points, with a search for the band edges over many further k-points): 42 s on 16 vCPUs (AMD EPYC)."]}}